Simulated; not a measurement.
{"formula": "Sr2MgCu3As4", "space_group": "P-4m2", "property": "relaxed structure and formation energy", "method": {"name": "r²SCAN", "program": "dft", "known_error": "On compounds other than oxides and halides in our tests, it missed measured formation enthalpies by 0.06 eV per atom and volumes by 1.6% on average. Its competing phases and elements may have used any of our builds. Put on one zero, their energies agreed within 0.13 meV per atom in nine of ten, but about one magnetic run in fifty ended in another state."}, "notes": ["A learned potential took the relaxation's first steps, and DFT finished it. No distortion of lower symmetry was looked for, except any that an order of spins or orbitals brings, so the crystal may be unstable against one.", "The hull is built from a list of measured and predicted phases of these elements, in the same method. Most of those were relaxed by a learned potential and then loosely by DFT, which in a few left the potential's cell as it was.", "In our tests the cohesive energies of 22 transition metals missed by 0.4 eV per atom on average, and a compound carries its elements' errors in proportion.", "The states at the Fermi level are averaged over about 0.1 eV.", "A label such as Cu1 counts that element's sites, in the structure's order.", "Our list of phases has no other structure of this formula, so none was compared."], "values": {"formation_energy_eV_per_atom": -0.715, "energy_above_hull_meV_per_atom": 32, "cohesive_energy_eV_per_atom": 3.56, "band_gap_eV": 0.0, "states_at_fermi_level_per_eV_per_atom": 0.14, "unenhanced_sommerfeld_coefficient_mJ_per_K2_per_mol_of_atoms": 0.33, "density_g_per_cm3": 5.83, "volume_Å3_per_atom": 19.67, "magnetic_order": "none", "dimensions_of_bonding": 3, "is_polar": false, "nearest_neighbours_Å": {"Cu–As": 2.48, "Mg–As": 2.64, "Sr–As": 3.28}, "neighbours": {"Sr": "8 As (4 at 3.28 and 4 at 3.32 Å) and 4 Cu at 3.31 Å", "Mg": "4 As at 2.64 Å and 4 Cu at 3.07 Å [MgAs₄ tetrahedron]", "Cu1": "4 As at 2.64 Å and 4 Mg at 3.07 Å [CuAs₄ tetrahedron]", "Cu2": "5 As (1 at 2.48 and 4 at 2.50 Å) [distorted CuAs₅ square pyramid]", "As1 and As2": "4 Cu at 2.50 Å and 4 Sr at 3.28 Å", "As3": "3 Cu (1 at 2.48 and 2 at 2.64 Å), 2 Mg at 2.64 Å and 4 Sr at 3.32 Å"}, "shortest_distances_of_other_pairs_Å": {"Sr–Mg": 3.5, "Cu–Cu": 3.94}, "lowest_mixture_of_other_formulas": [{"formula": "SrCu2As2", "space_group": "P4/nmm", "share_of_atoms": 0.75, "formation_energy_eV_per_atom": -0.609, "structure_is_by_analogy": true}, {"formula": "SrMg2As2", "space_group": "P-3m1", "share_of_atoms": 0.25, "formation_energy_eV_per_atom": -1.161, "structure_is_from": "the Materials Project"}], "energy_above_that_mixture_meV_per_atom": 32}, "structure": {"cell": {"a": 4.348, "c": 10.404}, "sites": [["Sr", "2g", 0, 0.5, 0.2634], ["Mg", "1a", 0, 0, 0], ["Cu", "1b", 0.5, 0.5, 0], ["Cu", "2g", 0, 0.5, 0.6183], ["As", "1c", 0.5, 0.5, 0.5], ["As", "1d", 0, 0, 0.5], ["As", "2g", 0, 0.5, 0.8565]], "relaxed_in": "r²SCAN", "before_relaxation": {"source": "a calculated one from the Alexandria database", "space_group": "P-4m2", "cell": {"a": 4.371, "c": 10.54}, "sites": [["Sr", "2g", 0, 0.5, 0.263], ["Mg", "1a", 0, 0, 0], ["Cu", "1b", 0.5, 0.5, 0], ["Cu", "2g", 0, 0.5, 0.6209], ["As", "1c", 0.5, 0.5, 0.5], ["As", "1d", 0, 0, 0.5], ["As", "2g", 0, 0.5, 0.856]]}}, "notes_on_the_results": {"notes": ["Through its 8 As, Sr shares faces with 4 Sr and 5 Cu, edges with 4 Sr, 2 Mg and 2 Cu, and corners with 4 Sr, 4 Mg and 8 Cu. Through its 4 As, Mg shares edges with 4 Sr and 4 Cu, and corners with 8 Sr, 4 Mg (Mg–As–Mg 111°) and 4 Cu. Through its 4 As, Cu1 shares edges with 4 Sr and 4 Mg, and corners with 8 Sr and 8 Cu (Cu–As–Cu 111 to 124°). Through its 5 As, Cu2 shares faces with 5 Sr, edges with 4 Cu, and corners with 4 Sr, 2 Mg and 6 Cu (Cu–As–Cu 121 to 124°).", "The formation energy is relative to fcc Sr (ferromagnetic in r²SCAN, unlike the real metal; the moments lower that metal by about 8 meV per Sr atom), hcp Mg, fcc Cu and black As (not its usual form).", "No lower state came from starting with parallel spins."]}, "run_times": {"relaxation_and_ground_state": ["The learned potential PET-MAD, first guess at the structure, which DFT may not use (10 atoms): 14 s on 4 vCPUs (AMD EPYC).", "r²SCAN single point, 5 runs (10 atoms): from 16 s (64 k-points, spin-polarised) to 30 s (432 k-points) on 4 vCPUs, summing to 1.9 min.", "r²SCAN relaxation (10 atoms, 196 k-points, 5 steps): 33 s on 4 vCPUs (Intel Xeon).", "r²SCAN single point with band energies (10 atoms, 256 k-points, bands at 115 k-points): 16 s on 16 vCPUs (AMD EPYC).", "Together these used 15 vCPU-minutes."]}}